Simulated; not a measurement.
{"material": "amorphous SiO₂/largely crystalline HfO₂ with an oxide layer of 50% In and 50% Nb, at 10.9×10¹⁴ cations/cm²", "family": "thinner and thicker dipole layers between amorphous silica and largely crystalline hafnia", "design": {"dopant": "Nb", "codopant": "In", "share": 50, "cations": 12}, "added_cations_1e14_per_cm2": {"In": 5.44, "Nb": 5.44}, "method": "Learned potentials made this structure. NEP89 quenched the two films, and PET-MAD relaxed them, and then, with every mass set to 25 u, melted the middle of the stack at 5000 K, held it at 3200 K for 4.5 ps, cooled it to 1400 K in 9 ps and then to 100 K, and relaxed it. r²SCAN at 500 eV (PAW, Γ point, dipole correction) then relaxed it for up to 12 steps, towards 0.12 eV/Å. Atoms tagged 0 stayed where the potentials put them, and those tagged 2 moved as one body. The undoped stacks' and crystalline oxides' values were calculated beforehand in the DFT code, with the same PAW files. A threshold shift is the vacuum step of a blank, which is the same stack with a layer of HfO₂, less this stack's. The blank's layer has as many cations as this one. What HSE06 adds to the blank is taken from a blank with eight. No cell was tested for whether bonds still join the silica to the hafnia.", "check_against_measurements": "At this dose the method failed its check. With La, Al and Y, mean shifts from the blank were 0.37 V off, where predicting no shift gives 0.29, though the three came out in the measured order. From the stack with no layer, which wasn't the check's zero, they were 0.20 V off. The measured values were interpolated or scaled from other doses, and the other elements and quantities are unchecked at this one. No measured shift was compared for In. No measured shift was compared for Nb.", "limits": "There is no silicon channel, gate metal or fixed charge, and the layer was put at the interface by hand. The potentials have no explicit long-range electrostatics. PET-MAD's energies favour large dipoles more than r²SCAN's do, so it probably exaggerates differences between layers. The slab's free faces can set its gap. The melt's height is fixed by an assumed volume for each oxide, which the added thickness mostly repeats.", "note": "This is one small glass. Its step scatters from glass to glass by 0.6 to 1.2 V, depending on the layer, so only the mean of many is a prediction. A state's shares are as the DFT code divides it among the atoms, and another division would give other shares.", "zero_of_the_shifts": "The blank only adds HfO₂ to HfO₂, which should shift nothing, yet its vacuum step lies 0.41 ± 0.05 V from that of the stack with no layer, for an unknown cause. So the zero of these shifts is unsure by about that much, and those from the blank were mostly more negative than the measured ones. This layer's mean shift is negative from the blank and positive from the stack with no layer, so the calculation doesn't show which way it moves a threshold.", "threshold_shift_of_all_cells_V": {"mean": -0.185, "standard_error": 0.071, "cells": 127, "mean_from_the_stack_with_no_layer": 0.226}, "r2SCAN": {"vacuum_step_hafnia_less_silica_eV": 0.149, "slab_gap_eV": 1.899, "highest_filled_state_shares": {"O": 0.96, "Si": 0.0, "Hf": 0.04, "In": 0.0, "Nb": 0.0}, "lowest_empty_state_shares": {"O": 0.34, "Si": 0.01, "Hf": 0.01, "In": 0.07, "Nb": 0.56}, "threshold_shift_V": -2.194, "largest_force_left_eV_per_angstrom": 0.326, "dopants": {"In": {"effective_coordination_number": 4.87, "oxygen_bond_angstrom": 2.13, "share_of_its_oxygens_on_Si": 0.44, "share_of_its_oxygens_on_Hf": 0.37}, "Nb": {"effective_coordination_number": 4.76, "oxygen_bond_angstrom": 1.935, "share_of_its_oxygens_on_Si": 0.21, "share_of_its_oxygens_on_Hf": 0.54}}, "Si_O_Si_bridges": 40, "oxygens_on_one_Si": 16, "O_O_bonds": 0}, "structure_from_the_learned_potentials": {"cell_angstrom": [10.5, 10.5, 31.0], "elements": "O O O O Si O O Si O O O Si O O Si O O Si O O O O O O O O O O Si O Si O Si O O Si O Si O O O O Si O Si O O Si O O Si Si Si O O Si O O O O O Si Si O Si Si O Si Si Si O O O O O O O O O O Hf Hf Hf Hf Hf O Hf O O Hf Hf O O O O O O O O Hf O O O Hf Hf O Hf O O Hf Hf O Hf O O Hf O O O O O O Hf O O Hf Hf Hf O O Hf Hf Hf O Hf O O O O O O O O O O O O O In Nb O O O Nb Nb O O O In O Nb O O O Nb In O O O O O O O O In O In In Nb O", "tags": "010000101011000010001100101101100111011101101010101010001111111000110110212121212221211122121222221122121221111222212111122112112111222211111221111111111111111111111111111111111111", "positions_angstrom": [[1.927, 1.31, 7.767], [6.865, 9.805, 11.847], [3.949, 4.829, 5.996], [0.362, 1.265, 5.646], [1.901, 1.433, 6.134], [4.692, 8.739, 5.512], [4.238, 3.84, 12.587], [2.369, 4.428, 6.126], [7.776, 2.335, 19.345], [0.579, 6.617, 7.569], [1.844, 4.343, 11.674], [3.069, 4.998, 12.58], [9.398, 4.539, 7.347], [5.057, 4.369, 8.196], [8.849, 8.543, 6.191], [2.846, 0.21, 5.62], [10.453, 1.23, 14.833], [0.757, 1.27, 8.883], [10.086, 7.746, 5.47], [2.122, 8.178, 5.99], [6.18, 9.647, 14.431], [9.871, 3.755, 13.788], [7.41, 8.107, 5.558], [7.438, 3.297, 8.572], [5.66, 3.257, 10.505], [5.612, 6.641, 6.805], [4.916, 7.981, 9.838], [2.666, 8.613, 10.631], [5.364, 5.053, 6.765], [0.405, 2.08, 12.166], [3.921, 2.236, 12.682], [6.166, 9.104, 7.63], [8.04, 3.655, 7.095], [2.881, 1.926, 11.474], [10.103, 5.21, 9.6], [9.278, 8.435, 9.299], [9.86, 1.13, 8.079], [0.82, 9.702, 18.649], [5.098, 1.027, 12.597], [0.903, 2.682, 9.723], [2.357, 2.89, 5.572], [8.759, 9.794, 10.08], [9.199, 5.181, 13.424], [6.804, 4.389, 6.284], [1.516, 2.804, 11.213], [1.598, 4.3, 7.581], [4.562, 8.819, 12.411], [5.981, 8.136, 6.322], [0.416, 8.688, 11.834], [1.528, 5.65, 5.371], [5.654, 9.886, 12.956], [9.491, 1.085, 6.492], [6.256, 4.128, 9.32], [8.904, 10.156, 6.04], [3.611, 9.394, 7.818], [0.962, 7.053, 6.052], [7.191, 5.372, 9.824], [0.382, 8.441, 9.283], [8.681, 7.315, 10.278], [1.08, 0.201, 10.059], [8.814, 5.255, 11.879], [8.378, 10.349, 11.547], [3.974, 7.883, 11.192], [8.875, 8.168, 7.765], [4.966, 9.235, 8.708], [0.256, 5.11, 8.085], [3.616, 6.392, 11.863], [8.709, 5.714, 10.327], [3.306, 9.262, 6.218], [1.167, 9.133, 10.51], [5.184, 0.114, 9.496], [8.444, 2.309, 6.271], [2.397, 6.542, 25.567], [2.481, 0.274, 21.984], [2.392, 1.293, 25.57], [4.071, 4.236, 19.924], [5.894, 8.982, 25.626], [9.327, 0.207, 22.006], [4.142, 1.332, 23.616], [7.724, 10.393, 19.965], [9.395, 5.171, 24.096], [4.145, 2.586, 25.2], [0.646, 7.834, 25.197], [8.485, 5.137, 17.864], [7.643, 7.835, 25.197], [0.697, 10.414, 20.025], [5.735, 3.308, 19.044], [7.751, 7.472, 20.57], [7.644, 1.335, 23.615], [0.645, 2.584, 25.198], [0.642, 1.15, 21.524], [2.395, 8.983, 25.629], [9.282, 5.307, 22.045], [0.646, 4.056, 23.809], [0.641, 1.334, 23.614], [2.395, 3.734, 25.627], [9.393, 6.539, 25.568], [7.642, 6.585, 23.613], [4.606, 7.424, 15.068], [1.631, 6.508, 18.374], [5.893, 6.542, 25.567], [9.395, 3.73, 25.621], [2.211, 5.285, 21.944], [2.397, 10.421, 24.101], [9.264, 8.243, 17.201], [5.894, 1.293, 25.57], [5.894, 5.171, 24.097], [5.772, 2.287, 20.861], [1.24, 4.856, 19.428], [0.42, 4.376, 21.183], [4.258, 0.94, 21.29], [7.644, 9.308, 23.81], [5.895, 10.422, 24.1], [9.395, 8.979, 25.621], [5.895, 3.733, 25.624], [7.898, 1.492, 21.374], [4.142, 6.583, 23.611], [5.033, 7.621, 21.263], [2.557, 5.072, 14.174], [1.704, 2.795, 20.927], [4.191, 3.22, 17.622], [4.144, 4.056, 23.81], [4.144, 7.833, 25.198], [2.104, 4.721, 17.08], [5.834, 1.226, 17.893], [7.645, 2.586, 25.198], [6.303, 8.926, 20.8], [4.09, 0.033, 18.065], [4.145, 9.306, 23.811], [2.043, 7.212, 16.457], [2.496, 3.269, 18.898], [3.972, 5.925, 21.172], [9.396, 10.421, 24.098], [0.648, 9.307, 23.811], [2.395, 5.171, 24.097], [7.644, 4.058, 23.809], [3.076, 6.826, 19.586], [6.025, 5.217, 21.836], [9.226, 5.106, 19.7], [10.133, 6.292, 17.191], [5.356, 3.718, 14.939], [9.395, 1.289, 25.57], [0.644, 6.582, 23.613], [7.551, 9.423, 17.443], [6.007, 10.489, 22.021], [10.266, 6.316, 13.926], [1.902, 9.143, 14.571], [9.322, 8.533, 15.347], [3.406, 3.647, 15.716], [7.697, 5.714, 21.024], [9.614, 2.672, 21.398], [0.458, 2.37, 18.644], [7.647, 6.865, 17.098], [7.59, 0.746, 18.211], [9.491, 1.836, 13.366], [4.831, 9.955, 19.866], [3.738, 10.427, 15.978], [4.7, 8.632, 17.366], [6.234, 1.364, 10.576], [6.803, 5.024, 19.325], [7.097, 3.648, 15.203], [0.323, 8.126, 18.723], [7.826, 5.201, 14.36], [8.528, 1.52, 16.786], [3.361, 8.431, 15.887], [6.38, 8.29, 16.026], [2.286, 9.643, 17.989], [7.047, 3.838, 17.078], [9.736, 3.837, 16.589], [3.416, 1.465, 19.424], [3.17, 2.122, 14.12], [8.184, 1.474, 11.444], [7.729, 2.207, 14.165], [1.795, 2.129, 16.458], [0.001, 8.573, 13.746], [9.254, 10.316, 12.924], [2.043, 0.651, 14.984], [0.826, 5.458, 15.545], [10.387, 2.092, 16.976], [10.244, 10.292, 17.556]]}, "structure_after_r2SCAN": {"cell_angstrom": [10.5, 10.5, 31.0], "elements": "O O O O Si O O Si O O O Si O O Si O O Si O O O O O O O O O O Si O Si O Si O O Si O Si O O O O Si O Si O O Si O O Si Si Si O O Si O O O O O Si Si O Si Si O Si Si Si O O O O O O O O O O Hf Hf Hf Hf Hf O Hf O O Hf Hf O O O O O O O O Hf O O O Hf Hf O Hf O O Hf Hf O Hf O O Hf O O O O O O Hf O O Hf Hf Hf O O Hf Hf Hf O Hf O O O O O O O O O O O O O In Nb O O O Nb Nb O O O In O Nb O O O Nb In O O O O O O O O In O In In Nb O", "tags": "010000101011000010001100101101100111011101101010101010001111111000110110212121212221211122121222221122121221111222212111122112112111222211111221111111111111111111111111111111111111", "positions_angstrom": [[1.927, 1.31, 7.767], [6.873, 10.038, 11.726], [3.949, 4.829, 5.996], [0.362, 1.265, 5.646], [1.901, 1.433, 6.134], [4.692, 8.739, 5.512], [4.299, 4.214, 12.422], [2.369, 4.428, 6.126], [7.56, 2.877, 19.076], [0.579, 6.617, 7.569], [1.83, 4.494, 11.569], [3.014, 5.241, 12.469], [9.398, 4.539, 7.347], [5.057, 4.369, 8.196], [8.849, 8.543, 6.191], [2.846, 0.21, 5.62], [9.984, 1.366, 14.701], [0.757, 1.27, 8.883], [10.086, 7.746, 5.47], [2.122, 8.178, 5.99], [6.077, 10.087, 14.314], [9.779, 3.872, 13.512], [7.41, 8.107, 5.558], [7.438, 3.297, 8.572], [5.782, 3.385, 10.542], [5.612, 6.641, 6.805], [4.956, 8.02, 9.834], [2.74, 8.864, 10.506], [5.364, 5.053, 6.765], [0.714, 2.093, 12.333], [4.054, 2.587, 12.421], [6.166, 9.104, 7.63], [8.04, 3.655, 7.095], [3.066, 2.23, 11.171], [10.093, 5.254, 9.591], [9.324, 8.49, 9.254], [9.86, 1.13, 8.079], [0.355, 10.44, 18.386], [5.174, 1.323, 12.366], [0.824, 2.695, 9.74], [2.357, 2.89, 5.572], [8.731, 9.863, 9.91], [9.008, 5.288, 13.354], [6.804, 4.389, 6.284], [1.57, 2.911, 11.18], [1.598, 4.3, 7.581], [4.578, 9.092, 12.303], [5.981, 8.136, 6.322], [0.504, 8.512, 11.736], [1.528, 5.65, 5.371], [5.631, 10.213, 12.812], [9.491, 1.085, 6.492], [6.289, 4.219, 9.294], [8.904, 10.156, 6.04], [3.611, 9.394, 7.818], [0.962, 7.053, 6.052], [7.218, 5.514, 9.616], [0.426, 8.54, 9.182], [8.744, 7.408, 10.273], [1.006, 0.252, 10.112], [8.613, 5.374, 11.806], [8.399, 10.475, 11.35], [3.978, 8.091, 11.161], [8.875, 8.168, 7.765], [4.966, 9.235, 8.708], [0.256, 5.11, 8.085], [3.521, 6.656, 11.799], [8.694, 5.811, 10.265], [3.306, 9.262, 6.218], [1.186, 9.169, 10.465], [5.168, 0.157, 9.428], [8.444, 2.309, 6.271], [1.959, 7.099, 25.361], [2.039, 0.854, 21.77], [1.954, 1.85, 25.364], [3.778, 4.859, 19.598], [5.456, 9.539, 25.42], [8.913, 0.775, 21.796], [3.704, 1.889, 23.41], [7.307, 10.972, 19.753], [8.957, 5.728, 23.89], [3.707, 3.142, 24.994], [0.208, 8.391, 24.992], [8.089, 5.647, 17.716], [7.205, 8.392, 24.991], [0.188, 11.088, 19.787], [5.406, 3.796, 18.844], [7.259, 8.068, 20.318], [7.206, 1.892, 23.409], [0.207, 3.141, 24.992], [0.212, 1.747, 21.344], [1.957, 9.539, 25.423], [8.84, 5.915, 21.859], [0.208, 4.613, 23.604], [0.203, 1.89, 23.408], [1.957, 4.29, 25.421], [8.955, 7.096, 25.362], [7.204, 7.141, 23.407], [4.164, 8.1, 15.028], [1.254, 7.138, 18.195], [5.455, 7.098, 25.362], [8.957, 4.287, 25.415], [1.824, 5.834, 21.722], [1.959, 10.978, 23.895], [8.897, 8.695, 16.979], [5.456, 1.849, 25.364], [5.456, 5.728, 23.891], [5.468, 2.828, 20.631], [0.801, 5.482, 19.226], [-0.029, 5.018, 20.986], [3.831, 1.494, 21.125], [7.206, 9.864, 23.604], [5.457, 10.978, 23.894], [8.957, 9.536, 25.415], [5.457, 4.29, 25.418], [7.51, 2.066, 21.192], [3.704, 7.139, 23.405], [4.571, 8.255, 21.072], [2.496, 5.371, 14.036], [1.189, 3.41, 20.662], [3.676, 3.273, 17.384], [3.706, 4.612, 23.604], [3.706, 8.39, 24.992], [1.964, 5.307, 17.0], [5.627, 1.724, 17.728], [7.207, 3.142, 24.992], [5.791, 9.552, 20.469], [3.653, 0.959, 17.791], [3.707, 9.862, 23.605], [1.62, 7.837, 16.276], [2.111, 3.93, 18.781], [3.59, 6.532, 21.003], [8.958, 10.977, 23.892], [0.21, 9.864, 23.605], [1.957, 5.727, 23.892], [7.206, 4.614, 23.603], [2.686, 7.419, 19.404], [5.569, 5.815, 21.64], [8.825, 5.737, 19.55], [9.782, 6.767, 17.086], [5.27, 3.584, 14.908], [8.957, 1.845, 25.364], [0.206, 7.138, 23.407], [7.234, 9.935, 17.246], [5.571, 11.01, 21.803], [10.025, 6.465, 13.878], [1.663, 9.69, 14.26], [9.178, 8.918, 15.156], [3.225, 3.923, 15.444], [7.26, 6.338, 20.858], [9.171, 3.275, 21.223], [0.453, 2.825, 18.058], [7.274, 7.368, 16.925], [7.4, 1.264, 18.007], [9.28, 2.033, 13.098], [4.34, 10.624, 19.598], [3.17, 11.181, 15.746], [4.285, 9.503, 17.182], [6.274, 1.47, 10.356], [6.446, 5.518, 19.198], [6.998, 3.66, 15.232], [-0.058, 8.836, 18.412], [7.654, 5.206, 14.276], [8.009, 2.217, 16.334], [2.907, 9.165, 15.782], [5.93, 8.832, 15.98], [1.811, 10.465, 17.72], [6.597, 4.404, 16.976], [9.338, 4.35, 16.382], [3.0, 2.141, 19.389], [3.212, 2.452, 13.782], [8.292, 1.61, 11.185], [7.605, 2.445, 13.74], [1.216, 2.992, 15.535], [-0.112, 8.748, 13.594], [9.341, 10.428, 12.643], [1.662, 1.257, 14.296], [0.606, 5.809, 15.523], [10.083, 2.586, 16.494], [9.667, 11.079, 17.392]]}, "run_times": ["melt and quench of 2 cells with the learned potential PET-MAD, 64 runs (180 atoms): 2,372 to 5,645 s each on 4 vCPUs (AMD EPYC, Intel Xeon).", "r²SCAN relaxation, 128 runs (180 atoms): 135 to 1,018 s each on 16 vCPUs (AMD EPYC, Intel Xeon).", "HSE06 single point, 4 runs (180 atoms): 771 to 895 s each on 16 vCPUs (AMD EPYC)."]}